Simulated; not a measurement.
{"formula": "Sc3NiC4", "space_group": "Immm", "property": "phonon-limited electrical resistivity", "method": {"name": "Harmonic phonons and their coupling to the electrons by linear response in r²SCAN, without spin–orbit coupling, and then the Boltzmann equation, whose result our own script scales to the converged plasma energy", "program": "dft", "known_error": "In our tests it gave 0.35 to 1.6 times the measured resistivities of 37 compounds, and typically 0.85 times."}, "notes": ["The mesh of phonons stands for a supercell 12 Å wide. The electrons' smearing of 0.4 eV, with which the phonons were calculated, can hide a weak charge-density wave. For the sums over the Fermi surface, the phonons and their coupling were interpolated onto a much denser mesh.", "The resistivity that is given without an axis is the inverse of the conductivity's mean over directions, the mean free path is a mean too, and the plasma energy a root mean square.", "In our tests on 20 superconductors, λ in r²SCAN was typically 1.5 times the value inferred from experiment."], "caution": "Some of these results are doubtful; see the notes after them.", "values": {"resistivity_300K_microohm_cm": 35, "resistivity_by_axis_300K_microohm_cm": {"a": 22, "b": 34, "c": 92}, "resistivity_rise_300K_percent_per_K": 0.48, "resistivity_77K_microohm_cm": 1.6, "resistivity_of_8nm_wire_along_best_of_three_axes_300K_microohm_cm": 34, "current_weighted_mean_free_path_300K_nm": 9.2, "drude_lifetime_300K_fs": 20, "electronic_thermal_conductivity_by_wiedemann_franz_300K_W_per_m_K": 21, "plasma_energy_eV": 2.6, "plasma_energy_by_axis_eV": {"a": 3.3, "b": 2.7, "c": 1.6}, "root_mean_square_fermi_speed_1e6_m_per_s": 0.37, "states_of_both_spins_at_fermi_level_per_eV_per_atom": 0.22, "electron_phonon_coupling_lambda": 0.27, "transport_electron_phonon_coupling": 0.28, "phonon_energy_below_which_half_of_the_transport_coupling_lies_meV": 45, "phonon_energy_below_which_half_of_the_resistivity_at_77K_lies_meV": 25}, "structure": {"cell": {"a": 3.446, "b": 4.353, "c": 11.843}, "sites": [["Sc", "2a", 0, 0, 0], ["Sc", "4j", 0.5, 0, 0.3126], ["Ni", "2c", 0.5, 0.5, 0], ["C", "8l", 0, 0.3329, 0.3759]], "relaxed_in": "r²SCAN", "starting_structure": "a calculated one from the Materials Project"}, "ground_state": {"method": "r²SCAN", "program": "dft", "energy_above_hull_meV_per_atom": 0, "magnetic_order": "none"}, "notes_on_the_results": {"notes": ["In μΩ cm, the resistivity is 1207 times the transport coupling, λ_tr, over the square of the plasma energy in eV, times 0.77 for how fully 300 K excites the phonons, and times 0.92 for the rest: the current favours the states that scatter least, and the bands change within kT of the Fermi level. The rise with temperature and the value at 77 K are by Ziman's formula, which at 77 K lay 10 to 80% above the full Boltzmann equation in our tests.", "The wire is a square one along a, the best of three directions at right angles, whose walls scatter every electron diffusely. Wires in other directions may differ: in our two tests on cubic metals, they gave up to 7% more in NiAl, and about twice as much in ReO₃.", "The mean free path isn't scaled to the converged plasma energy, and its convergence with the mesh for the Fermi surface wasn't checked. With an eighth of the points on the mesh for the Fermi surface, the resistivity comes out 3% lower, and changes by up to 4% along single directions, and the wire's differs by 1%. The full mesh's density of states is within 3% of the converged one. The phonons' own mesh wasn't refined. The phonons were calculated directly at none of the wavevectors that would double the primitive cell, so an instability there could be missed."]}, "run_times": {"this_property": ["r²SCAN single point, 2 runs (8 atoms): 6 s (128 k-points) and 13 s (1,125 k-points) on 4 vCPUs (AMD EPYC).", "r²SCAN relaxation (8 atoms, 480 k-points, 2 steps): 6 s on 16 vCPUs (AMD EPYC).", "r²SCAN DFPT electron–phonon coupling with its ground state, Boltzmann resistivity and Eliashberg equations (8 atoms, 405 k-points, 15-point q-mesh, 7,680-point fine k- and q-mesh): 47 min on 60 vCPUs (Intel Xeon).", "Together these used 47 vCPU-hours."]}}